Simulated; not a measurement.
{"formula": "Cs3BiF", "space_group": "P2_1/c", "property": "orbital make-up of the electronic states", "method": {"name": "r²SCAN+rVV10, with Löwdin's projections of the states", "program": "our DFT code", "known_error": "In our tests on 61 crystals, our DFT code and VASP agreed within 0.05 eV on a centre and 1 point on a share nine times in ten, but another choice of orbitals often changes a share by 10 to 60% of itself, and typically moves a centre by 0.1 eV, or by 0.3 for an early metal's d and 0.7 for a metal's p."}, "notes": ["Our DFT code projects the states on free atoms' orbitals, made orthogonal by Löwdin's method, and our own script averages over energy, so counts and shares are approximate.", "A shell's centre is the mean energy of the middle 80% of its filled states, over all its element's atoms, and its marks are the means around their 10% and 90% points. Its count includes its share of the bonds, so a formally empty shell has one too.", "What a shell has below the lowest energy that is counted, as in the 2s bands of N, O and F, is left out, so its count can be short.", "Energies are from the valence-band top, and states are counted down to −12 eV, or −17 for Cs 5p and Bi 6s. A shell may have gaps between its marks, so its centre is a mean and needn't be a level. Weight in a distant band can pull a mark far out, and the centre too.", "The shares of the highest filled and the lowest empty state are means over any states that are degenerate with them. Those within 0.3 eV can differ, since a flatter band nearby can outweigh that state.", "The empty d shell of Cs isn't projected on, so the other atoms' shares take in part of that weight.", "These states are calculated without spin–orbit coupling, which would split Bi 6p and Cs 5p, and could mix or swap the make-up of the band edges.", "The remaining notes are on the crystal's structure and ground state.", "The ground state's two gaps alone don't show whether spin–orbit coupling has inverted the bands.", "Without spin–orbit coupling, the gap in r²SCAN+rVV10 of a compound of Pb, Bi or Po can be far wider than the real one, as it is in PbTe and Bi₂Te₃.", "With spin–orbit coupling a gap in r²SCAN+rVV10 is usually too narrow, unless the bands are inverted, so it needn't be nearer the real one than the gap without."], "caution": "Some of these results are doubtful; see the notes after them.", "values": {"filled_shells": {"Cs 5p": {"electrons_per_atom": 5.9, "centre_eV": -10.14, "lower_mark_eV": -10.7, "upper_mark_eV": -9.6}, "Bi 6s": {"electrons_per_atom": 1.8, "centre_eV": -9.63, "lower_mark_eV": -11.0, "upper_mark_eV": -8.8}, "Bi 6p": {"electrons_per_atom": 4.3, "centre_eV": -0.95, "lower_mark_eV": -2.5, "upper_mark_eV": -0.1}, "F 2p": {"electrons_per_atom": 5.8, "centre_eV": -5.19, "lower_mark_eV": -5.7, "upper_mark_eV": -5.1}}, "shares_within_0.3_eV_of_the_valence_band_top_percent": {"Bi 6p": 82, "the rest": 18}, "shares_within_0.3_eV_of_the_conduction_band_bottom_percent": {"Bi 6p": 23, "Bi 6s": 6, "the rest": 70}, "shares_of_the_highest_filled_state_percent": {"Bi 6p": 86, "the rest": 14}, "shares_of_the_lowest_empty_state_percent": {"Bi 6p": 15, "Bi 6s": 8, "the rest": 77}}, "structure": {"cell": {"a": 10.153, "b": 7.323, "c": 13.08, "beta": 121.33}, "sites": [["Cs", "4e", 0.0928, 0.0679, 0.388], ["Cs", "4e", 0.2268, 0.5589, 0.5551], ["Cs", "4e", 0.3408, 0.1338, 0.7794], ["Bi", "4e", 0.4511, 0.6506, 0.9036], ["F", "4e", 0.051, 0.2363, 0.5696]], "relaxed_in": "r²SCAN+rVV10", "starting_structure": "a calculated one from the Alexandria database"}, "ground_state": {"method": "r²SCAN+rVV10", "program": "our DFT code", "energy_above_hull_meV_per_atom": 61, "magnetic_order": "none"}, "notes_on_the_results": {"notes": ["The highest energy at which Cs 5p holds most of the states is −9.39 eV, and the next band begins 0.45 eV above that.", "The rest of the states lies in shells that aren't named, such as most elements' outer s, or in no orbital, as between the atoms. At the conduction-band bottom it is so large that the named shells are a poor description. Most metals' empty p shells aren't projected on, so their neighbours' counts and shares take in part of that weight."]}, "run_times": {"this_property": ["Our DFT code, r²SCAN+rVV10 single point with density of states (20 atoms, 36 k-points, 240-point k-mesh for the density of states): 2.2 min on 16 vCPUs (Intel Xeon)."]}}